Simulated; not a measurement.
{"formula": "YZn3N3", "space_group": "P6_3/mmc", "property": "band gap under pressure", "method": {"name": "r²SCAN, from cells of slightly less and more volume with the shape and atoms relaxed, at 0 K", "program": "dft", "known_error": "In our tests of r²SCAN on nine mostly stiff crystals without moments, the gap's dE/d ln V was on average 1.0 eV from the measured one and its dE/dP 7 meV per GPa, though a soft crystal's error per GPa can be many times that."}, "structure": {"cell": {"a": 3.4, "c": 17.219}, "sites": [["Y", "2a", 0, 0, 0], ["Zn", "2c", "1/3", "2/3", 0.25], ["Zn", "4f", "1/3", "2/3", 0.6329], ["N", "2d", "1/3", "2/3", 0.75], ["N", "4f", "1/3", "2/3", 0.0803]], "relaxed_in": "r²SCAN", "starting_structure": "a guess, made by putting other elements into a structure that a learned potential had relaxed, and scaling its cell"}, "values": {"gap_slope_with_pressure_meV_per_GPa": 21.4, "gap_slope_with_log_volume_eV": -3.34, "least_direct_gap_slope_with_log_volume_eV": -3.34, "hydrostatic_bulk_modulus_GPa": 156}, "ground_state": {"method": "r²SCAN", "program": "dft", "energy_above_hull_meV_per_atom": 0, "band_gap_eV": 0.94, "magnetic_order": "none"}, "notes_on_the_results": {"notes": ["With 2% less and more volume (steps of 0.02 in ln V), and the shape and atoms relaxed, the pressure changes by +3.26 and −2.99 GPa, which is a bulk modulus of 156 GPa. Each 1% of volume changes a by 0.31% and c by 0.37%.", "The r²SCAN gap changes by +67 meV when squeezed and by −67 meV when stretched, so dE/d ln V is −3.34 eV and dE/dP is 21.4 meV per GPa.", "The gap stays direct, so the least direct gap has nearly the same slope.", "The remaining notes are on the crystal's structure and ground state.", "At its size, the gap in r²SCAN is typically 20 to 40% too narrow, by our tests, and can be under half the real one."]}, "run_times": {"this_property": ["r²SCAN relaxation in a fixed cell, 5 runs (14 atoms, 363 k-points): from 4 s (1 step) to 19 s (4 steps) on 16 vCPUs (AMD EPYC), summing to 53 s.", "r²SCAN single point with band energies, 3 runs (14 atoms, bands at 30 k-points): from 6 s (98 k-points) to 7 s (162 k-points) on 4 vCPUs (AMD EPYC), summing to 20 s.", "Together these used 15 vCPU-minutes."]}}